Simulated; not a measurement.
{"formula": "CsTa3O6(SeO3)2", "space_group": "P-3m1", "property": "point defect", "of": {"defect": "Cs vacancy"}, "method": {"name": "HSE06 supercell at one k-point, with the atoms held where r²SCAN left them after a search in PBEsol, and corrected for its size", "program": "VASP 6.6.1, with our DFT code for the band gap and the permittivities, and pydefect 0.10.1 for the correction"}, "notes": ["Charges from +1 to −1 were calculated, in a supercell of 54 atoms whose images lie 9.6 Å apart. There, at one mean-value k-point, away from Γ, VASP relaxed seven defect structures with PBEsol, and then, with r²SCAN, the best at each charge that the defect held. A relaxation stops, often at its first step in the second functional, once it is predicted to gain under 4 meV more in the first or 8 meV in the second, and that gain is counted. One that runs out of steps may have up to 50 meV left. The size correction (after Kumagai and Oba) uses a static permittivity of 8 to 61 by axis.", "In such a compound of Ta, HSE06's gap may be too wide as well as too narrow, and the levels' depths err with it.", "The remaining notes are on the crystal's structure and ground state.", "In a wide-gap oxide of Ti, V, Nb, Ta, Mo or W, the gap in r²SCAN is typically 0 to 15% below the measured edge of absorption, by our tests."], "caution": "Some of these results are doubtful; see the notes after them.", "structure": {"cell": {"a": 5.549, "c": 10.662}, "sites": [["Cs", "1a", 0, 0, 0], ["Ta", "1b", 0, 0, 0.5], ["Ta", "2d", "1/3", "2/3", 0.3016], ["Se", "2d", "1/3", "2/3", 0.7501], ["O", "6i", 0.1658, 0.8342, 0.3918], ["O", "6i", 0.4925, 0.5075, 0.8233]], "relaxed_in": "r²SCAN", "starting_structure": "a measured one from the Crystallography Open Database"}, "values": {"host_band_gap_eV": 4.14, "stable_charges": null, "transition_levels": [{"charges": "0/-1", "above_valence_band_eV": null, "below_conduction_band_eV": null}]}, "ground_state": {"method": "r²SCAN", "program": "our DFT code", "energy_above_hull_meV_per_atom": 0, "magnetic_order": "none"}, "notes_on_the_results": {"notes": ["VASP then ran HSE06 on three of the defect's structures and on the perfect cell, with the atoms held. Those are the states that were stable in r²SCAN or might become so, and the hybrid hasn't tested any other charge. The valence-band top is the perfect cell's highest level, moved by r²SCAN's step from its k-point to the true top, and the gap of 4.1 eV is HSE06's by our DFT code. These values leave out spin–orbit coupling, which narrows the ground state's gap by 0.08 eV.", "The study in r²SCAN has these doubts. A hole traps itself beside it by 0.43 eV, and in the perfect crystal by 0.84 eV, so the defect hardly binds it, and the energy and levels at a charge of 0 aren't counted. The hybrid ran only on its structures, so a level beside a charge of 0 isn't settled here either.", "As the Fermi level rises through the gap, the defect's charge seems to go from 0 to −1. (0/−1) isn't settled: at a charge of 0, the study in r²SCAN, with self-interaction taken out, traps its hole, and the hybrid binds it less than that study does, and by under 0.6 eV if at all, on a structure from that study. It isn't known whether the defect can turn positive.", "Counting from the valence-band top, the study from r²SCAN's energies, in the same gap, has (0/−1) at 0.43 eV. That study's energy at a charge of 0 isn't plain r²SCAN's, whose self-interaction tends to spread a carrier. The trapped hole's energy is taken from its orbital, as calculated in the same structure without that carrier. Not all of that study's levels are settled.", "At a charge of −1, its 12 nearest O (at first 3.35 Å away) move about 0.05 Å outwards.", "With self-interaction taken out, the study in r²SCAN traps a hole 0.43 eV from the valence-band top, at a charge of 0. Methods can differ by half an eV or more on such a carrier, even on one structure.", "These further numbers aren't settled. A state at a charge of 0 isn't counted, since a carrier is bound less than in r²SCAN with its self-interaction taken out. If it is counted, then by HSE06's own states, at +1, 0 and −1, (0/−1) lies 0.02 eV inside the valence band. The energy of so spread a hole depends on the cell. At its one k-point, the perfect crystal's highest filled level lies 0.08 eV below the valence-band top, and the hole gains up to 0.15 eV by exchange with itself.", "No starting structure put a second hole into the first one's distortion, so a state with two may lie lower than any here, which would deepen its level or add one."], "on_the_method": {"known_error": "This sort of defect wasn't checked systematically, but donors' levels deeper than 0.1 eV were 0.3 eV from measured ones on average, and anion vacancies' 0.5 eV."}}, "run_times": {"this_property": ["Our DFT code, r²SCAN single point (18 atoms, 48 k-points): 10 s on 4 vCPUs (Intel Xeon).", "Our DFT code, HSE06 single point with band energies (18 atoms, 36 k-points, bands at 1 k-point): 47 s on 16 vCPUs (AMD EPYC).", "Our DFT code, r²SCAN single point with band energies (18 atoms, 81 k-points, bands at 4 k-points): 12 s on 4 vCPUs (Intel Xeon).", "Our DFT code, r²SCAN DFPT Γ-point phonons, permittivity and Born charges with their ground state (18 atoms, 48 k-points, further k-points of its own for the field's response): 40 s on 16 vCPUs (AMD EPYC).", "pydefect, finite-size charge corrections, 14 runs: 2 to 3 s each on 4 vCPUs, summing to 34 s.", "Its runs, timed or not, include those on the perfect crystal, and the semilocal search for the defect's structures."]}}